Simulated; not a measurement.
{"material": "I4/m Nb₄N₅(100) on Pmmn Cu₃Al(021)", "family": "joints between two conductors", "design": {"substrate": "Cu3Al", "film": "Nb4N5", "fit": 1}, "method": "One abrupt interface between two stoichiometric slabs in vacuum, at 0 K, with the film strained to the substrate. Indices are on the axes of each space group's standard setting. Each crystal was relaxed beforehand in r²SCAN+rVV10 in VASP. The learned potential PET-MAD ranked its faces and endings, and with D3 chose the arrangement, and but for magnetic metals and some other magnets set the film's thinning and inner displacements and each slab's far face, which DFT holds as they are. r²SCAN+rVV10 in our DFT code (PAW, 480 eV, dipole correction) relaxed up to 6 Å on each side of the interface, and the same atoms of each slab alone, for up to three pairs of endings. The values are those of the pair with the highest work of separation less the cost of its two cuts, which is the potential's less what the bare slabs gain in DFT.", "check_against_measurements": {"summary": "The works were compared with published values for 30 pairs. The 6 pairs of solid elements, whose values rest on estimated surface energies, were 0.27 J/m² off (root mean square), but the 24 of a metal on a carbide, nitride or boride, mostly measured as liquid drops and then raised by 28% (the median by which the solid metals' calculated surface energies exceed their liquids' measured surface tensions), were 1.3 J/m² too high on average, and their differences hardly beat predicting none (1.15 against 1.26 J/m²). The work functions of 41 faces, nearly all of elements, were 0.31 eV off, and 0.11 eV too low on average. Works between other compounds, and the distance, are unchecked. About a fifth of the library was added after this comparison: most of its magnets, ordered alloys and semimetals, every crystal of over 24 atoms, and those with Pr, Nd or a noble gas.", "properties": {"work of separation": {"bar": "missed, with an error in a change of 1.18 J/m², against a bar of 0.45 and 1.44 for predicting no change", "least_change_taken_as_resolved": "1.45 J/m²"}, "contact potential": {"bar": "missed, with an error in a change of 0.41 eV, against a bar of 0.30 and 0.82 for predicting no change", "least_change_taken_as_resolved": "0.45 eV"}}}, "warnings": ["Nothing tests how far the two crystals would react in time, or whether this interface could be grown. Other faces, endings or oxygen contents can give very different values."], "substrate": {"formula": "Cu3Al", "space_group": "Pmmn", "lattice_lengths_A": [4.175, 5.096, 4.498], "face": "(021)", "cells_in_the_ending": 1, "outer_planes_before_relaxing": "Cu₃Al, Cu₃Al at 0.7 Å, Cu₃Al at 2.2 Å, Cu₃Al at 2.9 Å", "on_the_relaxed_bare_face": "each element's outermost atom lies at a depth of 0.0 Å for Al and 0.0 Å for Cu", "bare_work_function_eV": 4.74}, "film": {"formula": "Nb4N5", "space_group": "I4/m", "lattice_lengths_A": [6.866, 6.866, 4.275], "face": "(100)", "cells_in_the_ending": 1, "outer_planes_before_relaxing": "NbN, NbN at 0.8 Å, NbN at 1.4 Å, NbN at 2.1 Å", "on_the_relaxed_bare_face": "each element's outermost atom lies at a depth of 0.0 Å for N and 0.3 Å for Nb", "note": "The lattice lengths are the unstrained crystal's, and the bare levels the strained film's.", "bare_work_function_eV": 3.22}, "fit": "3 cells of Nb₄N₅(100) on 2 of Cu₃Al(021), with [001] along [100], in 86.3 Å² and 204 atoms; the film is strained by +0.4% and −2.3% in the plane and +1.2% along its normal", "values": {"work_of_separation_J_per_m2": 2.0, "shortest_distance_across_A": 1.91, "contact_potential_eV": -1.52}, "standard_errors": {}, "definitions": {"work_of_separation_J_per_m2": "The energy to part the interface into two relaxed slabs, with the film still strained.", "shortest_distance_across_A": "The shortest distance between an atom of the substrate and one of the film.", "contact_potential_eV": "The film's work function less the substrate's, on the bare faces that join."}, "search": ["the learned potential PET-MAD, with D3's dispersion, relaxed 48 placings of 3 pairs of endings, and has a work of separation of 2.29 J/m² for this one", "Cu₃Al ends, before relaxing and in one cell of its face, in Cu₃Al, Cu₃Al at 0.7 Å, Cu₃Al at 2.2 Å, Cu₃Al at 2.9 Å", "Nb₄N₅ ends, before relaxing and in one cell of its face, in NbN, NbN at 0.8 Å, NbN at 1.4 Å, NbN at 2.1 Å"], "other_endings": ["in the same DFT with Nb₄N₅ ending in NbN, NbN at 0.8 Å, N at 1.5 Å, NbN at 2.2 Å, which ranks 0.22 J/m² behind: contact potential −1.66 eV and work of separation 1.96 J/m², with a bare work function of 3.08 eV for Nb₄N₅ and N–Al nearest across (its joined cell's furthest atom, of Al, moved 0.24 Å)", "in the same DFT with Nb₄N₅ ending in N, NbN at 0.7 Å, NbN at 1.4 Å, NbN at 2.0 Å, which ranks 0.39 J/m² behind: contact potential −0.34 eV and work of separation 1.66 J/m², with a bare work function of 4.40 eV for Nb₄N₅ and N–Al nearest across (its joined cell's furthest atom, of Nb, moved 0.30 Å)"], "bonding": "shortest distance across 1.91 Å (N–Al, the film's atom first); contacts within 1.17 times their covalent radii and 0.7 Å of both atoms' shortest: N–Al 1.2 per nm² at 1.91 Å, N–Cu 3.5 per nm² at 1.98–2.14 Å, Nb–Cu 16.2 per nm² at 2.68–3.37 Å, Nb–Al 4.6 per nm² at 2.70–3.31 Å", "structure": {"cell_A": [[4.175, 0.0, 0.0], [0.0, 20.679, 0.0], [0.0, 0.0, 40.32]], "symbols": "Cu Cu Al Cu Cu Al Cu Cu Cu Cu Al Cu Cu Al Cu Cu Cu Cu Al Cu Cu Al Cu Cu Cu Cu Al Cu Cu Al Cu Cu Cu Cu Al Cu Cu Al Cu Cu Cu Cu Al Cu Cu Al Cu Cu Cu Cu Al Cu Cu Al Cu Cu Cu Cu Al Cu Cu Al Cu Cu Cu Cu Al Cu Cu Al Cu Cu Cu Cu Al Cu Cu Al Cu Cu Cu Cu Al Cu Cu Al Cu Cu Cu Cu Al Cu Cu Al Cu Cu N N Nb N Nb Nb N Nb N N N Nb N Nb Nb N Nb N N N Nb N Nb Nb N Nb N N N Nb N Nb Nb N Nb N N N Nb N Nb Nb N Nb N N N Nb N Nb Nb N Nb N N N Nb N Nb Nb N Nb N N N Nb N Nb Nb N Nb N N N Nb N Nb Nb N Nb N N N Nb N Nb Nb N Nb N N N Nb N Nb Nb N Nb N N N Nb N Nb Nb N Nb N", "substrate_atoms": 96, "positions_from_the_learned_potential_A": [[4.17, 3.38, 7.0], [4.17, 5.96, 7.01], [4.17, 8.54, 6.95], [4.17, 0.77, 7.03], [2.09, 9.83, 7.58], [2.08, 2.07, 7.49], [2.09, 4.67, 7.59], [2.09, 7.24, 7.58], [0.0, 9.83, 9.15], [4.17, 2.07, 9.15], [4.17, 4.67, 9.12], [4.17, 7.25, 9.16], [2.09, 5.96, 9.82], [2.09, 8.54, 9.81], [2.09, 0.8, 9.81], [2.09, 3.35, 9.8], [0.0, 5.95, 11.31], [0.0, 8.54, 11.33], [4.18, 0.79, 11.32], [4.17, 3.37, 11.31], [2.09, 2.1, 12.01], [2.09, 4.68, 12.01], [2.09, 7.27, 12.02], [2.09, 9.84, 12.02], [0.0, 2.05, 13.51], [0.0, 4.62, 13.51], [0.0, 7.2, 13.51], [0.0, 9.79, 13.52], [2.09, 8.5, 14.2], [2.09, 0.75, 14.22], [2.09, 3.36, 14.21], [2.09, 5.93, 14.26], [4.18, 8.49, 15.69], [4.17, 0.74, 15.74], [4.17, 3.39, 15.71], [4.17, 5.94, 15.77], [2.09, 4.67, 16.47], [2.09, 7.23, 16.48], [2.09, 9.82, 16.31], [2.09, 2.07, 16.36], [0.0, 4.69, 18.06], [4.18, 7.29, 18.07], [4.17, 9.91, 17.72], [0.0, 2.04, 17.88], [2.08, 0.71, 18.4], [2.09, 3.35, 18.55], [2.09, 6.03, 18.66], [2.09, 8.62, 18.52], [4.17, 13.72, 7.0], [4.17, 16.3, 7.01], [4.17, 18.88, 6.95], [4.17, 11.11, 7.03], [2.09, 20.17, 7.58], [2.08, 12.41, 7.49], [2.09, 15.0, 7.59], [2.09, 17.58, 7.58], [0.0, 20.17, 9.15], [4.17, 12.41, 9.15], [4.17, 15.01, 9.12], [4.17, 17.59, 9.16], [2.09, 16.3, 9.82], [2.09, 18.88, 9.81], [2.09, 11.14, 9.81], [2.09, 13.69, 9.8], [0.0, 16.29, 11.31], [0.0, 18.88, 11.33], [4.18, 11.13, 11.32], [4.17, 13.71, 11.31], [2.09, 12.44, 12.01], [2.09, 15.02, 12.01], [2.09, 17.61, 12.02], [2.09, 20.18, 12.02], [0.0, 12.38, 13.51], [0.0, 14.96, 13.51], [0.0, 17.54, 13.51], [0.0, 20.13, 13.52], [2.09, 18.85, 14.2], [2.09, 11.11, 14.18], [2.09, 13.69, 14.25], [2.09, 16.27, 14.21], [4.17, 18.85, 15.7], [4.17, 11.13, 15.63], [4.17, 13.68, 15.79], [4.17, 16.26, 15.69], [2.09, 14.99, 16.39], [2.09, 17.57, 16.42], [2.09, 20.1, 16.37], [2.09, 12.35, 16.45], [4.17, 15.01, 17.96], [4.17, 17.57, 17.87], [4.17, 20.08, 18.03], [4.17, 12.4, 18.11], [2.08, 11.12, 18.64], [2.08, 13.68, 18.53], [2.09, 16.26, 18.56], [2.08, 18.85, 18.72], [0.0, 5.61, 33.37], [2.09, 0.69, 32.75], [0.0, 0.54, 32.63], [0.0, 2.65, 32.35], [2.09, 2.59, 31.87], [4.17, 4.66, 31.81], [2.09, 4.68, 31.36], [2.09, 20.57, 30.71], [0.0, 20.48, 30.76], [2.09, 1.93, 30.07], [0.0, 4.02, 29.4], [2.09, 3.94, 29.26], [2.09, 19.78, 28.62], [0.0, 19.83, 28.57], [2.09, 1.21, 28.12], [0.0, 1.22, 27.9], [0.0, 3.39, 27.33], [2.09, 3.22, 27.22], [0.0, 5.35, 26.59], [2.09, 0.57, 25.95], [0.0, 0.42, 25.84], [0.0, 2.55, 25.26], [2.09, 2.62, 25.11], [0.0, 4.62, 24.65], [2.09, 4.71, 24.5], [2.09, 20.6, 23.88], [0.0, 20.49, 23.8], [2.09, 1.89, 23.16], [0.0, 4.03, 22.43], [2.09, 3.86, 22.47], [2.09, 19.78, 21.77], [0.0, 19.96, 21.85], [2.09, 1.18, 21.27], [0.01, 1.16, 21.08], [0.0, 3.07, 20.54], [2.09, 3.23, 20.45], [0.0, 12.5, 33.37], [2.09, 7.59, 32.75], [0.0, 7.43, 32.63], [0.0, 9.55, 32.35], [2.09, 9.48, 31.87], [4.17, 11.56, 31.81], [2.09, 11.57, 31.36], [2.09, 6.79, 30.71], [0.0, 6.7, 30.76], [2.09, 8.83, 30.07], [0.0, 10.92, 29.4], [2.09, 10.83, 29.26], [2.09, 5.99, 28.62], [0.0, 6.04, 28.57], [2.09, 8.1, 28.12], [0.0, 8.12, 27.9], [0.0, 10.28, 27.33], [2.09, 10.11, 27.22], [0.0, 12.24, 26.59], [2.09, 7.46, 25.95], [0.0, 7.31, 25.84], [0.0, 9.45, 25.26], [2.09, 9.51, 25.09], [0.0, 11.52, 24.64], [2.09, 11.59, 24.46], [2.09, 6.82, 23.87], [4.17, 6.7, 23.79], [2.09, 8.8, 23.14], [0.0, 10.95, 22.37], [2.09, 10.75, 22.43], [2.09, 5.99, 21.74], [0.0, 6.17, 21.83], [2.09, 8.06, 21.24], [0.0, 8.06, 21.07], [4.17, 9.95, 20.48], [2.09, 10.07, 20.4], [0.0, 19.39, 33.37], [2.09, 14.48, 32.75], [0.0, 14.33, 32.63], [0.0, 16.44, 32.35], [2.09, 16.38, 31.87], [4.17, 18.45, 31.81], [2.09, 18.46, 31.36], [2.09, 13.68, 30.71], [0.0, 13.59, 30.76], [2.09, 15.72, 30.07], [0.0, 17.81, 29.4], [2.09, 17.73, 29.26], [2.09, 12.89, 28.62], [0.0, 12.94, 28.57], [2.09, 15.0, 28.12], [0.0, 15.01, 27.9], [0.0, 17.17, 27.33], [2.09, 17.0, 27.22], [0.0, 19.13, 26.59], [2.09, 14.36, 25.95], [0.0, 14.2, 25.84], [0.0, 16.33, 25.26], [2.09, 16.4, 25.11], [0.0, 18.4, 24.65], [2.09, 18.48, 24.49], [2.09, 13.72, 23.86], [0.0, 13.59, 23.78], [2.09, 15.69, 23.15], [0.0, 17.81, 22.41], [2.09, 17.65, 22.46], [2.09, 12.91, 21.75], [0.0, 13.1, 21.8], [2.09, 15.02, 21.23], [0.0, 15.02, 21.08], [0.0, 16.92, 20.49], [2.09, 17.04, 20.42]], "relaxed_positions_A": [[4.17, 3.38, 7.0], [4.17, 5.96, 7.01], [4.17, 8.54, 6.95], [4.17, 0.77, 7.03], [2.09, 9.83, 7.58], [2.08, 2.07, 7.49], [2.09, 4.67, 7.59], [2.09, 7.24, 7.58], [0.0, 9.83, 9.15], [4.17, 2.07, 9.15], [4.17, 4.67, 9.12], [4.17, 7.25, 9.16], [2.09, 5.96, 9.82], [2.09, 8.54, 9.81], [2.09, 0.8, 9.81], [2.09, 3.35, 9.8], [0.0, 5.95, 11.31], [0.0, 8.54, 11.33], [4.18, 0.79, 11.32], [4.17, 3.37, 11.31], [2.09, 2.1, 12.01], [2.09, 4.68, 12.01], [2.09, 7.27, 12.02], [2.09, 9.84, 12.02], [0.0, 2.05, 13.51], [0.0, 4.62, 13.51], [0.0, 7.2, 13.51], [0.0, 9.79, 13.52], [2.09, 8.51, 14.2], [2.09, 0.75, 14.22], [2.09, 3.39, 14.24], [2.09, 5.94, 14.27], [4.18, 8.49, 15.68], [4.18, 0.72, 15.75], [4.18, 3.41, 15.75], [4.18, 5.95, 15.82], [2.09, 4.71, 16.48], [2.09, 7.25, 16.52], [2.09, 9.81, 16.34], [2.09, 2.07, 16.36], [0.0, 4.79, 18.24], [4.18, 7.31, 18.14], [4.18, 9.89, 17.7], [0.0, 2.03, 17.86], [2.09, 0.72, 18.41], [2.09, 3.38, 18.51], [2.09, 6.06, 18.82], [2.09, 8.61, 18.56], [4.17, 13.72, 7.0], [4.17, 16.3, 7.01], [4.17, 18.88, 6.95], [4.17, 11.11, 7.03], [2.09, 20.17, 7.58], [2.08, 12.41, 7.49], [2.09, 15.0, 7.59], [2.09, 17.58, 7.58], [0.0, 20.17, 9.15], [4.17, 12.41, 9.15], [4.17, 15.01, 9.12], [4.17, 17.59, 9.16], [2.09, 16.3, 9.82], [2.09, 18.88, 9.81], [2.09, 11.14, 9.81], [2.09, 13.69, 9.8], [0.0, 16.29, 11.31], [0.0, 18.88, 11.33], [4.18, 11.13, 11.32], [4.17, 13.71, 11.31], [2.09, 12.44, 12.01], [2.09, 15.02, 12.01], [2.09, 17.61, 12.02], [2.09, 20.18, 12.02], [0.0, 12.38, 13.51], [0.0, 14.96, 13.51], [0.0, 17.54, 13.51], [0.0, 20.13, 13.52], [2.09, 18.84, 14.2], [2.09, 11.12, 14.2], [2.09, 13.69, 14.27], [2.09, 16.25, 14.25], [4.18, 18.85, 15.72], [4.18, 11.13, 15.66], [4.18, 13.64, 15.8], [4.18, 16.23, 15.72], [2.09, 14.95, 16.45], [2.09, 17.56, 16.44], [2.09, 20.09, 16.39], [2.09, 12.32, 16.53], [4.18, 14.96, 17.99], [4.18, 17.54, 17.87], [4.18, 20.08, 18.07], [4.18, 12.35, 18.27], [2.09, 11.13, 18.78], [2.09, 13.64, 18.64], [2.09, 16.23, 18.58], [2.09, 18.84, 18.79], [-0.0, 5.49, 33.35], [2.09, 0.58, 32.73], [-0.0, 0.42, 32.62], [0.0, 2.54, 32.34], [2.09, 2.47, 31.85], [4.17, 4.54, 31.8], [2.08, 4.56, 31.34], [2.09, 20.45, 30.69], [0.0, 20.36, 30.75], [2.09, 1.82, 30.05], [-0.0, 3.91, 29.39], [2.09, 3.82, 29.24], [2.09, 19.66, 28.6], [0.0, 19.71, 28.55], [2.09, 1.09, 28.1], [0.0, 1.11, 27.89], [0.0, 3.27, 27.31], [2.09, 3.1, 27.2], [0.0, 5.23, 26.57], [2.09, 0.45, 25.94], [0.0, 0.3, 25.82], [0.0, 2.44, 25.25], [2.09, 2.43, 25.02], [0.0, 4.56, 24.63], [2.09, 4.54, 24.46], [2.09, 20.51, 23.86], [0.0, 20.27, 23.76], [2.09, 1.79, 23.08], [0.0, 4.02, 22.34], [2.09, 3.77, 22.37], [2.09, 19.6, 21.76], [0.0, 19.72, 21.7], [2.09, 0.99, 21.2], [0.0, 1.02, 21.16], [0.0, 2.91, 20.41], [2.09, 3.01, 20.39], [-0.0, 12.38, 33.35], [2.09, 7.47, 32.73], [-0.0, 7.32, 32.62], [0.0, 9.43, 32.34], [2.09, 9.37, 31.85], [4.17, 11.44, 31.8], [2.08, 11.45, 31.34], [2.09, 6.67, 30.69], [0.0, 6.58, 30.75], [2.09, 8.71, 30.05], [-0.0, 10.8, 29.39], [2.09, 10.72, 29.24], [2.09, 5.88, 28.6], [0.0, 5.93, 28.55], [2.09, 7.99, 28.1], [0.0, 8.0, 27.89], [0.0, 10.16, 27.31], [2.09, 9.99, 27.2], [0.0, 12.12, 26.57], [2.09, 7.35, 25.94], [0.0, 7.19, 25.82], [0.0, 9.33, 25.25], [2.09, 9.36, 25.0], [0.0, 11.45, 24.61], [2.09, 11.46, 24.43], [2.09, 6.64, 23.84], [4.18, 6.54, 23.75], [2.09, 8.67, 23.09], [0.0, 10.99, 22.23], [2.09, 10.62, 22.36], [2.09, 5.81, 21.72], [0.0, 5.81, 21.09], [2.09, 7.87, 21.2], [0.0, 7.89, 21.14], [4.18, 9.82, 20.39], [2.09, 9.85, 20.31], [-0.0, 19.28, 33.35], [2.09, 14.36, 32.73], [-0.0, 14.21, 32.62], [0.0, 16.32, 32.34], [2.09, 16.26, 31.85], [4.17, 18.33, 31.8], [2.08, 18.35, 31.34], [2.09, 13.56, 30.69], [0.0, 13.47, 30.75], [2.09, 15.6, 30.05], [-0.0, 17.69, 29.39], [2.09, 17.61, 29.24], [2.09, 12.77, 28.6], [0.0, 12.82, 28.55], [2.09, 14.88, 28.1], [0.0, 14.89, 27.89], [0.0, 17.05, 27.31], [2.09, 16.89, 27.2], [0.0, 19.02, 26.57], [2.09, 14.24, 25.94], [0.0, 14.08, 25.82], [0.0, 16.21, 25.26], [2.09, 16.25, 25.08], [0.0, 18.29, 24.64], [2.09, 18.37, 24.5], [2.09, 13.57, 23.81], [0.0, 13.43, 23.74], [2.09, 15.54, 23.14], [0.0, 17.67, 22.49], [2.09, 17.49, 22.51], [2.09, 12.81, 21.75], [0.0, 12.83, 21.07], [2.09, 14.92, 21.17], [0.0, 14.92, 21.08], [0.0, 16.9, 20.47], [2.09, 17.0, 20.41]], "largest_force_eV_per_A": 0.041}, "run_times": ["structure search with the learned potential PET-MAD and D3 (204 atoms): 490 s on 16 vCPUs (AMD EPYC).", "r²SCAN+rVV10 relaxation of a slab in our DFT code, 8 runs (96 to 204 atoms): 181 to 3,841 s each on 16 vCPUs (AMD EPYC, Intel Xeon).", "r²SCAN+rVV10 single point of a slab in our DFT code, 3 runs (204 atoms): 288 to 475 s each on 60 vCPUs (AMD EPYC, Intel Xeon).", "r²SCAN+rVV10 single point of a slab in our DFT code, 4 runs (96 to 108 atoms): 103 to 146 s each on 16 vCPUs (AMD EPYC, Intel Xeon)."]}